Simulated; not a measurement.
{"material": "amorphous SiO₂/largely crystalline HfO₂ with an oxide layer of 75% Sr and 25% Y", "family": "dipole layers between amorphous silica and largely crystalline hafnia", "design": {"dopant": "Y", "codopant": "Sr", "share": 75}, "added_cations_1e14_per_cm2": {"Sr": 5.44, "Y": 1.81}, "method": "Learned potentials made this structure. NEP89 quenched the two films, and PET-MAD relaxed them, and then, with every mass set to 25 u, melted the middle of the stack at 5000 K, held it at 3200 K for 4.5 ps, cooled it to 1400 K in 9 ps and then to 100 K, and relaxed it. r²SCAN at 500 eV (PAW, Γ point, dipole correction) then relaxed it for up to 12 steps, towards 0.12 eV/Å. Atoms tagged 0 stayed where the potentials put them, and those tagged 2 moved as one body. The undoped stacks' and crystalline oxides' values were calculated beforehand in the DFT code, with the same PAW files. A threshold shift is the vacuum step of a blank, which is the same stack with a layer of HfO₂, less this stack's.", "check_against_measurements": "This method missed its check: for six elements, differences between mean shifts were 0.32 V off, where 0.25 was allowed and predicting no change gives 0.44. That supports a large change's direction, and not its size. The other quantities are unchecked. Measured with Sr alone, in other stacks: the most negative of five caps of unknown dose (Kirsch et al., Applied Physics Letters, 2008), whose shifts were 0.25 to 0.6 V in size (Sivasubramani et al., VLSI Symposium 2007). Measured with Y alone, in other stacks: −0.14 V for 0.1 nm of its oxide, and −0.22 V for 0.7 nm (Zheng et al., IEEE Transactions on Electron Devices, 2022).", "limits": "There is no silicon channel, gate metal or fixed charge, and the layer was put at the interface by hand. The potentials have no explicit long-range electrostatics. PET-MAD's energies favour large dipoles more than r²SCAN's do, so it probably exaggerates differences between layers. The slab's free faces can set its gap. The melt's height is fixed by an assumed volume for each oxide, which the added thickness mostly repeats.", "note": "This is one small glass. Its step scatters from glass to glass by 0.6 to 1.2 V, depending on the layer, so only the mean of many is a prediction. A state's shares are as the DFT code divides it among the atoms, and another division would give other shares.", "zero_of_the_shifts": "The blank only adds HfO₂ to HfO₂, which should shift nothing, yet its vacuum step lies 0.26 ± 0.05 V from that of the stack with no layer, for an unknown cause. So the zero of these shifts is unsure by about that much, and those from the blank were mostly more negative than the measured ones.", "threshold_shift_of_all_cells_V": {"mean": -1.021, "standard_error": 0.069, "cells": 126, "mean_from_the_stack_with_no_layer": -0.76}, "r2SCAN": {"vacuum_step_hafnia_less_silica_eV": 0.269, "slab_gap_eV": 3.812, "highest_filled_state_shares": {"Si": 0.0, "O": 0.95, "Hf": 0.04, "Y": 0.0, "Sr": 0.0}, "lowest_empty_state_shares": {"Si": 0.29, "O": 0.67, "Hf": 0.0, "Y": 0.0, "Sr": 0.03}, "threshold_shift_V": -1.896, "largest_force_left_eV_per_angstrom": 0.12, "dopants": {"Sr": {"effective_coordination_number": 4.75, "oxygen_bond_angstrom": 2.502, "share_of_its_oxygens_on_Si": 0.59, "share_of_its_oxygens_on_Hf": 0.55}, "Y": {"effective_coordination_number": 6.13, "oxygen_bond_angstrom": 2.311, "share_of_its_oxygens_on_Si": 0.18, "share_of_its_oxygens_on_Hf": 0.91}}, "Si_O_Si_bridges": 40, "oxygens_on_one_Si": 16, "O_O_bonds": 0}, "structure_from_the_learned_potentials": {"cell_angstrom": [10.5, 10.5, 29.0], "elements": "Si Si O O Si O O Si O Si Si Si O O O O Si Si O O O O Si O O O O O Si O Si O O O O O Si O Si O Si O O O O O O O O O Si O Si Si Si Si O Si O O O O O Si Si O O O O O O Si O O O O O O Hf O O O O O Hf O O Hf O Hf O O Hf O O O Hf Hf O Hf Hf O O Hf O O O O Hf Hf O Hf Hf Hf O O O O Hf O O O O O O O Hf O Hf Hf O O Hf O O O O Hf Hf Hf O Hf O O O Y O O Sr Sr Sr O Sr O Sr Sr O O Y O O", "tags": "10011110111001011101001010100101101010011100011111101000111000010011101011221221211222222111112112122221121222212121111222111111212221212121112211111111111111111", "positions_angstrom": [[6.185, 2.991, 13.352], [10.06, 7.42, 6.22], [2.42, 7.739, 7.358], [3.302, 8.078, 9.717], [1.432, 1.503, 11.984], [0.569, 3.502, 9.314], [6.573, 5.353, 10.177], [6.4, 3.985, 6.766], [5.69, 10.128, 10.744], [6.853, 8.71, 14.262], [8.377, 8.34, 16.724], [7.18, 6.887, 5.914], [9.618, 8.591, 7.272], [5.883, 1.379, 13.019], [2.889, 2.609, 8.282], [0.896, 9.312, 9.764], [10.135, 3.5, 10.63], [7.874, 4.726, 9.425], [6.654, 5.325, 5.824], [10.276, 4.896, 11.478], [2.307, 5.9, 5.563], [6.117, 7.909, 5.183], [5.207, 4.851, 11.027], [0.992, 3.598, 6.757], [4.214, 4.228, 9.904], [8.722, 7.001, 5.354], [0.884, 6.786, 10.054], [6.251, 1.048, 8.33], [8.091, 9.01, 7.637], [5.834, 3.678, 11.922], [3.432, 8.661, 8.208], [2.02, 0.953, 10.556], [2.566, 2.212, 12.894], [0.709, 1.144, 8.204], [8.571, 3.464, 10.171], [4.889, 4.062, 7.336], [9.971, 6.31, 10.668], [2.571, 5.163, 8.037], [4.986, 8.916, 5.808], [3.308, 7.763, 16.077], [1.594, 0.16, 9.19], [1.928, 8.229, 11.997], [0.806, 8.001, 5.316], [0.138, 6.085, 6.981], [6.625, 2.439, 6.185], [7.582, 0.996, 10.868], [9.829, 7.748, 16.885], [9.172, 7.244, 11.685], [0.071, 2.332, 11.614], [8.957, 5.936, 9.427], [3.117, 6.335, 16.851], [2.778, 10.134, 8.201], [1.799, 8.077, 10.436], [1.266, 2.675, 8.091], [3.678, 4.028, 8.403], [6.469, 0.862, 6.705], [4.701, 6.136, 11.797], [6.553, 0.365, 12.014], [7.698, 3.185, 13.852], [7.447, 4.266, 7.966], [7.717, 10.283, 6.649], [4.834, 8.659, 7.414], [3.55, 8.438, 5.121], [6.792, 0.241, 9.635], [1.484, 5.181, 6.811], [7.299, 7.582, 7.399], [5.475, 9.229, 14.913], [7.706, 9.463, 9.153], [0.853, 0.495, 13.134], [5.354, 0.035, 5.781], [7.21, 9.642, 12.869], [2.321, 7.546, 5.744], [0.275, 10.418, 16.662], [9.966, 4.663, 18.867], [3.641, 4.379, 23.828], [6.086, 7.873, 23.875], [8.362, 2.409, 18.191], [6.406, 6.121, 22.063], [7.523, 0.873, 22.343], [0.932, 2.552, 15.536], [3.685, 6.118, 21.867], [2.573, 9.706, 17.899], [2.411, 7.997, 20.239], [8.94, 9.621, 21.866], [7.524, 4.372, 22.349], [8.894, 7.874, 23.824], [3.64, 0.874, 23.818], [2.275, 7.87, 22.345], [6.081, 0.869, 23.868], [2.1, 1.297, 14.666], [4.732, 1.315, 19.154], [10.033, 0.891, 19.999], [8.763, 9.823, 19.77], [3.422, 5.139, 15.796], [8.888, 0.875, 23.819], [5.011, 7.869, 20.183], [0.922, 0.336, 18.549], [10.188, 6.121, 23.452], [5.056, 9.224, 17.996], [2.275, 4.372, 22.349], [4.94, 9.619, 23.447], [6.405, 2.623, 22.061], [1.16, 9.622, 22.065], [6.416, 2.428, 19.274], [3.064, 3.362, 17.722], [6.085, 4.368, 23.879], [7.807, 8.06, 20.195], [8.934, 2.626, 21.867], [4.937, 6.12, 23.455], [2.271, 0.873, 22.347], [3.684, 2.629, 21.868], [1.137, 8.461, 16.278], [7.526, 7.871, 22.348], [3.204, 2.662, 19.601], [1.156, 6.121, 22.058], [3.997, 6.282, 18.156], [0.002, 9.111, 19.13], [9.305, 4.418, 16.155], [9.531, 2.846, 19.756], [8.892, 4.379, 23.825], [3.688, 9.619, 21.862], [1.154, 2.622, 22.057], [2.413, 0.718, 20.145], [4.978, 3.789, 19.867], [2.54, 4.532, 20.246], [7.692, 3.882, 20.139], [4.466, 3.334, 16.301], [1.535, 6.4, 17.267], [10.187, 9.62, 23.454], [4.482, 5.746, 19.969], [0.836, 7.869, 23.875], [0.831, 0.873, 23.876], [4.937, 2.622, 23.454], [6.356, 5.916, 19.088], [0.835, 4.369, 23.875], [6.131, 3.38, 17.354], [3.644, 7.872, 23.817], [3.696, 9.41, 19.697], [10.186, 2.622, 23.452], [6.419, 7.851, 18.745], [7.89, 9.376, 17.903], [4.088, 9.79, 16.305], [6.411, 9.62, 22.055], [8.934, 6.123, 21.866], [0.874, 2.431, 18.625], [7.934, 4.859, 17.854], [5.125, 3.483, 14.437], [7.35, 7.081, 16.955], [3.168, 7.006, 13.62], [6.698, 7.598, 11.227], [8.762, 5.421, 14.032], [6.947, 7.226, 13.703], [8.999, 1.98, 15.772], [0.805, 7.592, 14.596], [0.4, 6.749, 19.637], [10.267, 8.934, 13.011], [8.14, 9.064, 15.243], [3.886, 1.353, 15.86], [0.861, 4.129, 17.128], [2.407, 9.838, 15.124], [7.402, 0.858, 20.223]]}, "structure_after_r2SCAN": {"cell_angstrom": [10.5, 10.5, 29.0], "elements": "Si Si O O Si O O Si O Si Si Si O O O O Si Si O O O O Si O O O O O Si O Si O O O O O Si O Si O Si O O O O O O O O O Si O Si Si Si Si O Si O O O O O Si Si O O O O O O Si O O O O O O Hf O O O O O Hf O O Hf O Hf O O Hf O O O Hf Hf O Hf Hf O O Hf O O O O Hf Hf O Hf Hf Hf O O O O Hf O O O O O O O Hf O Hf Hf O O Hf O O O O Hf Hf Hf O Hf O O O Y O O Sr Sr Sr O Sr O Sr Sr O O Y O O", "tags": "10011110111001011101001010100101101010011100011111101000111000010011101011221221211222222111112112122221121222212121111222111111212221212121112211111111111111111", "positions_angstrom": [[6.375, 3.096, 13.254], [10.06, 7.42, 6.22], [2.42, 7.739, 7.358], [3.336, 8.078, 9.709], [1.43, 1.491, 12.046], [0.582, 3.51, 9.306], [6.611, 5.364, 10.148], [6.4, 3.985, 6.766], [5.767, 10.226, 10.799], [7.018, 8.711, 14.162], [8.511, 8.275, 16.594], [7.18, 6.887, 5.914], [9.618, 8.591, 7.272], [6.261, 1.432, 13.095], [2.889, 2.609, 8.282], [0.928, 9.326, 9.78], [10.184, 3.559, 10.65], [7.912, 4.732, 9.411], [6.654, 5.325, 5.824], [10.34, 4.997, 11.409], [2.307, 5.9, 5.563], [6.117, 7.909, 5.183], [5.26, 4.824, 10.985], [0.992, 3.598, 6.757], [4.22, 4.247, 9.884], [8.722, 7.001, 5.354], [0.911, 6.809, 9.896], [6.251, 1.048, 8.33], [8.091, 9.01, 7.637], [5.845, 3.57, 11.788], [3.432, 8.661, 8.208], [1.995, 0.984, 10.577], [2.574, 2.048, 13.021], [0.709, 1.144, 8.204], [8.618, 3.503, 10.192], [4.889, 4.062, 7.336], [10.002, 6.366, 10.544], [2.571, 5.163, 8.037], [4.986, 8.916, 5.808], [3.49, 7.628, 15.903], [1.606, 0.18, 9.21], [1.931, 8.108, 11.964], [0.806, 8.001, 5.316], [0.138, 6.085, 6.981], [6.625, 2.439, 6.185], [7.725, 1.014, 10.792], [9.97, 7.715, 16.77], [9.201, 7.341, 11.508], [0.156, 2.451, 11.677], [8.991, 5.933, 9.325], [3.261, 6.224, 16.705], [2.778, 10.134, 8.201], [1.818, 8.06, 10.403], [1.266, 2.675, 8.091], [3.678, 4.028, 8.403], [6.469, 0.862, 6.705], [4.765, 6.098, 11.773], [6.761, 0.412, 12.008], [7.882, 3.464, 13.631], [7.447, 4.266, 7.966], [7.717, 10.283, 6.649], [4.834, 8.659, 7.414], [3.55, 8.438, 5.121], [6.833, 0.27, 9.635], [1.484, 5.181, 6.811], [7.299, 7.582, 7.399], [5.701, 9.306, 14.84], [7.694, 9.46, 9.141], [0.714, 0.471, 13.106], [5.354, 0.035, 5.781], [7.413, 9.639, 12.78], [2.321, 7.546, 5.744], [0.602, 10.453, 16.335], [10.068, 4.601, 18.752], [3.746, 4.292, 23.653], [6.191, 7.786, 23.7], [8.488, 2.363, 18.007], [6.511, 6.034, 21.888], [7.628, 0.786, 22.168], [0.931, 2.553, 15.5], [3.79, 6.031, 21.692], [2.67, 9.572, 17.718], [2.503, 7.899, 20.056], [9.044, 9.534, 21.691], [7.628, 4.285, 22.174], [8.998, 7.786, 23.649], [3.745, 0.787, 23.643], [2.379, 7.783, 22.17], [6.186, 0.782, 23.693], [1.945, 1.068, 14.76], [4.821, 1.232, 18.97], [10.152, 0.823, 19.809], [8.877, 9.767, 19.598], [3.43, 5.014, 15.638], [8.992, 0.788, 23.645], [5.121, 7.777, 20.021], [1.069, 0.297, 18.38], [10.292, 6.034, 23.277], [5.163, 9.133, 17.835], [2.379, 4.285, 22.174], [5.044, 9.532, 23.272], [6.51, 2.536, 21.886], [1.264, 9.535, 21.89], [6.504, 2.337, 19.09], [3.188, 3.34, 17.595], [6.19, 4.281, 23.704], [7.94, 7.985, 20.01], [9.038, 2.539, 21.692], [5.042, 6.033, 23.28], [2.376, 0.786, 22.173], [3.789, 2.542, 21.694], [1.301, 8.332, 16.148], [7.631, 7.784, 22.174], [3.302, 2.586, 19.448], [1.26, 6.034, 21.883], [4.204, 6.159, 17.961], [0.115, 9.091, 18.873], [9.413, 4.45, 16.061], [9.628, 2.772, 19.606], [8.996, 4.292, 23.65], [3.792, 9.532, 21.688], [1.259, 2.535, 21.883], [2.511, 0.606, 19.951], [5.094, 3.697, 19.712], [2.66, 4.464, 20.075], [7.792, 3.784, 19.965], [4.518, 3.194, 16.139], [1.698, 6.371, 17.182], [10.291, 9.534, 23.279], [4.604, 5.649, 19.817], [0.941, 7.782, 23.7], [0.935, 0.786, 23.702], [5.041, 2.535, 23.279], [6.493, 5.84, 18.953], [0.939, 4.282, 23.7], [6.201, 3.248, 17.172], [3.748, 7.785, 23.642], [3.796, 9.297, 19.527], [10.29, 2.535, 23.277], [6.527, 7.762, 18.591], [7.995, 9.328, 17.732], [4.199, 9.686, 16.15], [6.515, 9.533, 21.88], [9.038, 6.036, 21.692], [1.039, 2.379, 18.526], [8.027, 4.777, 17.742], [5.314, 3.54, 14.35], [7.485, 7.016, 16.782], [3.152, 6.744, 13.535], [6.699, 7.614, 11.204], [8.984, 5.614, 14.065], [7.023, 7.234, 13.589], [9.002, 2.133, 15.548], [0.86, 7.376, 14.513], [0.436, 6.72, 19.504], [10.321, 8.848, 12.992], [8.358, 8.973, 15.091], [3.848, 1.247, 15.754], [0.979, 4.093, 17.044], [2.558, 9.607, 14.908], [7.522, 0.78, 20.037]]}, "run_times": ["melt and quench of 2 cells with the learned potential PET-MAD, 64 runs (161 atoms): 2,506 to 7,075 s each on 4 vCPUs (AMD EPYC, Intel Xeon).", "r²SCAN relaxation, 128 runs (161 atoms): 135 to 1,122 s each on 16 vCPUs (AMD EPYC, Intel Xeon).", "HSE06 single point, 4 runs (161 atoms): 545 to 1,214 s each on 16 vCPUs (AMD EPYC, Intel Xeon)."]}